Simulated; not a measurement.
{"formula": "Cd2ZnPuO6", "space_group": "R3", "property": "effective masses", "method": {"name": "r²SCAN without spin–orbit coupling or phonons, as the bare bands' conductivity masses, averaged over each edge's carriers at 300 K", "program": "The DFT code and BoltzTraP2 26.3.1"}, "notes": ["A carrier's mass is the harmonic mean over directions.", "The distance to the next band is the least at one k-point, among the states within 0.1 eV of the edge.", "The moments are held in their order, which a real crystal may have lost at 300 K. Another order, even of nearly the same energy, can halve or double a heavy mass.", "Values are capped at 50 mₑ. A heavier mass is only rough, and the interpolation's noise can make it far too light.", "In reality an actinide's 5f bands are much changed by spin–orbit coupling and by correlation, which are left out, so the figures for any edge that is made of them are only a rough guide.", "The remaining notes are on the crystal's structure and ground state.", "A partly filled 5f shell has several states in r²SCAN, and a calculation can end in one that is up to 0.1 eV per atom above the lowest, with another gap and another ranking of the magnetic orders.", "r²SCAN puts the filled 5f levels of plutonium too high and the empty ones too low, so the real gap may be much wider than r²SCAN's, as it was by 1.5 to 2 eV in our tests of three dioxides.", "r²SCAN can choose the wrong magnetic order, or give one to a crystal that really has none."], "caution": "Some of these results are doubtful; see the notes after them.", "structure": {"cell": {"a": 5.533, "c": 14.332}, "sites": [["Cd", "3a", 0, 0, 0], ["Cd", "3a", 0, 0, 0.4973], ["Zn", "3a", 0, 0, 0.2242], ["Pu", "3a", 0, 0, 0.7199], ["O", "9b", 0.0601, 0.3404, 0.7979], ["O", "9b", 0.0637, 0.716, 0.2976]], "relaxed_in": "r²SCAN", "starting_structure": "a calculated one from the Alexandria database"}, "values": {"electron_mass_mₑ": 36, "electron_masses_by_direction_mₑ": {"in the ab plane": 24, "along c": "over 50"}, "electron_density_of_states_mass_mₑ": 30, "effective_density_of_conduction_states_at_300_K_per_cm3": 4.2e+21, "distance_to_the_next_conduction_band_of_its_spin_eV": 0.0, "hole_mass_mₑ": 4.6, "hole_masses_by_direction_mₑ": {"in the ab plane": 3.1, "along c": "over 50"}, "hole_density_of_states_mass_mₑ": 8.6, "effective_density_of_valence_states_at_300_K_per_cm3": 6.3e+20, "distance_to_the_next_valence_band_of_its_spin_eV": 0.61}, "ground_state": {"method": "r²SCAN", "program": "dft", "energy_above_hull_meV_per_atom": 53, "magnetic_order": "antiferromagnetic", "kind_of_order_is_decided_in_this_method": false}, "notes_on_the_results": {"notes": ["Electrons: 24.2 mₑ in the ab plane and 1100 along c, with a harmonic mean of 36.0. Their density-of-states mass, with all bands and valleys, is 30.2 mₑ. At the edge's own wavevector, the next band of its spin lies 0.08 eV higher. Among the states within 0.1 eV of the edge, that vertical distance falls to zero.", "Holes: 3.07 mₑ in the ab plane and 1100 along c, with a harmonic mean of 4.60. Their density-of-states mass, with all bands and valleys, is 8.60 mₑ. At the edge's own wavevector, the next band of its spin lies 0.80 eV lower. Among the states within 0.1 eV of the edge, that vertical distance falls to about 0.61 eV.", "The gap of these bands, 0.90 eV, is well under HSE06's, 2.56, so their edges may be other states than the real ones, or have other shapes.", "The magnetic cell is twice as large as the crystal's primitive cell. That folds the bands, so the next band can be the same one, brought from another wavevector.", "The remaining notes are on the crystal's structure and ground state.", "The ground state's moments on plutonium are the spins alone, without the orbital moments that spin–orbit coupling brings. The real moments on plutonium, and their order, may be quite different, or they may vanish.", "The magnetic order is undecided, since the lowest states are too close to rank with confidence.", "The gap depends on the order: in r²SCAN and on the same k-points, another state, with a net moment of 2.0 μB per formula unit, has a gap that is 0.05 eV narrower.", "The moments vanish in a run with spin–orbit coupling, so the magnetic order that is given may exist only without it."], "on_the_method": {"known_error": "We have no test on magnets or on bands as narrow as its electrons' and holes', whose masses depend strongly on the functional, and whose real carriers often hop as small polarons."}}, "run_times": {"this_property": ["r²SCAN single point with band energies, 5 runs (20 atoms, 196 k-points, spin-polarised): from 35 s (bands at 2 k-points) to 3.3 min (bands at 320 k-points) on 16 vCPUs, summing to 7.6 min.", "BoltzTraP2, band interpolation and Boltzmann transport (20 atoms, 8 bands, 212 irreducible k-points): 4 s on 4 vCPUs (AMD EPYC).", "Together these used 2.0 vCPU-hours."]}}